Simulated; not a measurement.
{"formula": "ZrNbMn4", "space_group": "R3m", "property": "magnetic ground state among collinear orders", "method": {"name": "r²SCAN", "program": "dft", "known_error": "On metals of V to Ni other than oxides and halides in our tests, it told rightly whether a magnet has a net moment or is an antiferromagnet in 82 of 96, made strong magnets' net moments 14% too large on average, and gave moments to 13 of 22 that have no magnetic order. Its competing phases and elements may have used any of our builds. Put on one zero, their energies agreed within 0.13 meV per atom in nine of ten, but about one magnetic run in fifty ended in another state."}, "notes": ["The moments are spins alone, and a site's is that within a sphere whose radius is about 0.4 of its atom's shortest bond.", "A label such as Mn2 counts that element's sites, in the structure's order.", "The polarisation is averaged over about 0.1 eV.", "Moments that are too large can reverse the polarisation's sign, as they do in iron.", "In our tests r²SCAN made most magnetic metals' net moments too large, a few by over half. A weak moment can be several times too large, and even a large one may not be real.", "r²SCAN's large moments on Mn made several metals' volumes over 5% too large in our tests."], "caution": "Some of these results are doubtful; see the notes after them.", "structure": {"cell": {"a": 5.2, "c": 12.103}, "sites": [["Zr", "3a", 0, 0, 0], ["Nb", "3a", 0, 0, 0.2539], ["Mn", "3a", 0, 0, 0.6277], ["Mn", "9b", 0.1665, 0.8335, 0.4612]], "relaxed_in": "r²SCAN", "starting_structure": "a calculated one from the Alexandria database"}, "values": {"magnetic_order": "ferrimagnetic", "kind_of_order_is_decided_in_this_method": true, "net_moment_μB_per_formula_unit": 4.62, "magnetisation_T": 0.57, "site_moments_μB": {"Zr": -0.43, "Nb": -0.88, "Mn2": 3.16, "Mn1": -3.04}, "spin_polarisation_at_fermi_level_percent": 26, "list_of_orders": [{"order": "the ground state's order (spins opposed in half of the Mn–Mn pairs at 2.56 Å, 3/4 of the Mn–Nb pairs at 3.00 Å and half of the Mn–Mn pairs at 4.43 Å)", "energy_meV_per_magnetic_atom": -83}, {"order": "spins opposed in 2/3 of the Mn–Mn pairs at 2.56 Å and 1/3 at 4.43 Å (no moment on Nb)", "energy_meV_per_magnetic_atom": -76}, {"order": "spins opposed in 1/3 of the Mn–Mn pairs at 2.56 Å and 2/3 at 4.43 Å (no moment on Nb)", "energy_meV_per_magnetic_atom": -62}, {"order": "Mn opposed to Nb (spins opposed in none of the Mn–Mn pairs at 2.56 Å, all of the Mn–Nb pairs at 3.00 Å and none of the Mn–Mn pairs at 4.43 Å) (1.5 μB on Nb)", "energy_meV_per_magnetic_atom": 0}]}, "ground_state": {"method": "r²SCAN", "program": "dft", "energy_above_hull_meV_per_atom": 47}, "notes_on_the_results": {"notes": ["By their coarse meshes of k-points, the list's energies can be several meV off.", "The crystal's relaxation began in space group F-43m with 6 atoms in the primitive cell, and didn't keep that symmetry.", "Spins are opposed in all of the Mn1–Mn2 pairs at 2.51 Å and in none of the Mn2–Mn2 pairs at 2.60 Å.", "This is the lowest state found from 25 collinear starts. The list's distances and energies, per Mn, are from rougher runs with fewer k-points, on one structure from earlier in the search, far from the final one. With the two compared states relaxed and with the full k-points, this state lies 108 meV per Mn below the state that parallel spins led to. Some spins of a parallel start turned over by themselves, so there is no relaxed parallel state to compare with. The list leaves out further states, from −56 up."]}}